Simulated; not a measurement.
{"formula": "PbZrO3", "space_group": "Pbam", "property": "a dopant's or impurity's charge states, levels and formation energy", "of": {"defect": "Ba on Pb's site", "site": ["Pb", "4h", 0.1936, 0.1242, 0.5]}, "series": ["Guests on Pb's site in PbZrO3 (Pbam)", "Ba on Pb's site in different crystals"], "results": {"r²SCAN": {"method": {"name": "r²SCAN supercell at one k-point, searched from several starting structures in PBEsol, corrected for its size, and set against HSE06's band edges, with the energies of the states that are stable or nearly so from a larger supercell of 160 atoms", "program": "VASP 6.6.1 for the supercells and the alignment of the band edges, and our DFT code for the host's permittivities, gap in HSE06 and competing phases, with our own scripts for the search, the relaxations and the size correction", "known_error": "As it's run here, against 16 measured levels of s and p elements on a site (12 in Si or Ge), this method was 0.09 eV off on average, or 7% of the gap (34% at worst), where guessing mid-gap is 31% off. That passed our mark. It gave no value for 2 more. The tests of the method as it's run here weren't blind: the calculation, and our rules for which values count, were refined after results on those cases had been seen, though nothing was fitted to them. Formation energies were checked only for 8 interstitial 3d metals in Si, and were 0.43 eV (16%) from measured ones on average, and mostly too low.", "formation_energies": "They are VASP's, all shifted by under 0.01 eV, which is our DFT code's difference from it on single points at a charge of 0, each with its own elements. That is because VASP's PAW files here are lighter."}, "values": {"host_band_gap_in_HSE06_eV": 3.85, "stable_charges": [0], "transition_levels": [], "formation_energy_with_fermi_level_at_valence_band_top_eV": {"0": -0.06}, "formation_energy_with_fermi_level_in_mid_gap_eV": -0.06, "growth_for_these_energies": {"favours_the_defect": "most", "chemical_potentials_from_elements_at_0_K_eV": {"Ba": -5.63, "Pb": -1.39}, "in_equilibrium_with": ["the phases into which the crystal would decompose, in its place", "solid PbO from the Materials Project", "solid BaZrO₃ from the Materials Project", "solid ZrO₂ from the Materials Project"]}}, "bader_charges": {"method": "Bader's partition of r²SCAN's density in our DFT code, on VASP's structures and spins, in units of e. They are usually much smaller than formal charges.", "by_the_cell's_charge": {"0": {"guest": 1.56, "atom_that_it_replaces": 1.38, "nearest_neighbours": [{"element": "O", "count": 9, "mean_charge": -1.36, "in_the_perfect_crystal": -1.35}]}}}, "second_code": {"method": "Our DFT code repeated the stable states in r²SCAN as single points on VASP's structures and spins, with its own PAW files and its own energies of the elements. It then searched each for a lower electronic state, with the spin free and the atoms held. The structures, the band edges, any change in a larger supercell and any hydrogen-like estimate are taken from the first calculation, so those aren't checked. For a localised carrier only the closed shell at its structure was repeated, since its energy is taken from that.", "formation_energy_from_the_elements_in_mid_gap": {"VASP_eV": -4.3, "dft_eV": -4.3, "difference_as_percent": 0.0}, "search_by_charge": {"0": "It found no state more than 0.05 eV lower."}}}, "HSE06": {"method": {"name": "HSE06 supercell at one k-point, with the atoms relaxed from where r²SCAN left them after a search in PBEsol, and corrected for its size, with r²SCAN's changes of energy in a larger supercell of 160 atoms", "program": "Our DFT code, after the semilocal runs in VASP 6.6.1, with our own scripts for the search, the relaxations and the size correction", "known_error": "As it's run here, against 18 measured levels of s and p elements on a site (13 in Si or Ge), this method was 0.08 eV off on average, or 9% of the gap (36% at worst), and mostly too high, where guessing mid-gap is 32% off. That passed our mark. The tests of the method as it's run here weren't blind: the calculation, and our rules for which values count, were refined after results on those cases had been seen, though nothing was fitted to them."}, "values": {"stable_charges": null, "transition_levels": null}}, "DD-RSH-CAM": {"method": {"name": "DD-RSH-CAM supercell at one k-point, with the atoms relaxed from where r²SCAN left them after a search in PBEsol, and corrected for its size, with r²SCAN's changes of energy in a larger supercell of 160 atoms", "program": "Our DFT code, after the semilocal runs in VASP 6.6.1, with our own scripts for the search, the relaxations and the size correction", "known_error": "As it's run here, against 16 measured levels of s and p elements on a site (13 in Si or Ge), this method was 0.10 eV off on average, or 10% of the gap (42% at worst), and mostly too high, where guessing mid-gap is 31% off. That passed our mark. It gave no value for 2 more. The tests of the method as it's run here weren't blind: the calculation, and our rules for which values count, were refined after results on those cases had been seen, though nothing was fitted to them."}, "values": {"host_band_gap_eV": 4.42, "stable_charges": [0], "further_charges_may_be_stable": true, "transition_levels": []}}}, "agreement": "The functionals r²SCAN and DD-RSH-CAM agree that this defect stays neutral, with no donor or acceptor level. Further charges may be stable in DD-RSH-CAM. The defect has no settled list of charges in HSE06. Levels that aren't settled in HSE06 are left out of this comparison, and may differ more. These results aren't independent: the hybrids start from r²SCAN's structures and spins, or from each other's, and try no other charge, and r²SCAN takes HSE06's band edges.", "formation_energy_from_the_elements_in_mid_gap": {"about": "The guest comes from its element at 0 K, and any atom that it replaces returns to its own, so no compound limits their chemical potentials. The Fermi level is in the middle of HSE06's gap, and each method has its own lowest charge there. The elements have r²SCAN's structures and magnetic orders in each method, but for weak moments and moves worth under 0.05 eV, and any change that r²SCAN found in a larger supercell is added in each. Unless it's noted otherwise, the r²SCAN and rev-vdW-DF2 values are VASP's, shifted by our DFT code's difference from it on single points in r²SCAN. The HSE06 value comes from the same code and supercells as its levels, with no dispersion forces. The rev-vdW-DF2 value comes from single points in VASP on r²SCAN's structures and spins, at each charge within 0.5 eV of the lowest in r²SCAN. HSE06's and rev-vdW-DF2's formation energies haven't been checked against measurements.", "r²SCAN": {"program": "VASP, shifted towards our DFT code", "charge": 0, "energy_eV": -4.3}, "HSE06": {"no_value": "It isn't settled in this method."}, "rev-vdW-DF2": {"program": "VASP, shifted towards our DFT code", "charge": 0, "energy_eV": -4.21}, "agreement": {"on_the_sign": "they agree", "spread_eV": 0.09, "spread_as_percent_of_the_mean_size": 2}}, "explaining_quantities": {"about": "These are for the first supercell, and the charges that came out stable, except those whose energy is only an estimate. Each functional relaxes from the last one's structure, and stops once it's predicted to gain under 8 meV more (16 in r²SCAN, after its first step), so distances may be a few hundredths of an Å off its own minimum, or still the last one's. One k-point can split bonds that should be equal, by as much as 6% for a soft centre in a narrow gap, and so a splitting of that size doesn't show a real distortion. A guest's move off its site may be false too. Orbitals are Kohn–Sham ones at the supercell's one k-point, which misses the band edges, and count from that functional's own valence-band top with no correction for the cell's charge, so they aren't transition levels. The nearest atoms needn't all be bonded.", "host_band_edges_on_r²SCAN's_structure_with_the_mean_potentials_aligned": {"r²SCAN": {"valence_band_top_eV": 0.0, "conduction_band_bottom_eV": 3.27}, "HSE06": {"valence_band_top_eV": -0.44, "conduction_band_bottom_eV": 3.41}}, "host_static_permittivity_in_r²SCAN_principal_values": [45.6, 101.4, 156.6], "r²SCAN": {"moments_and_shares": "within VASP's atomic spheres", "nearest_atoms_of_the_replaced_atom_Å": {"O": [2.51, 2.51, 2.51, 2.65, 2.83, 2.83, 3.01, 3.01]}, "by_charge": {"+1": {"is_settled": false, "nearest_atoms_Å": {"O": [2.65, 2.79, 2.79, 2.79, 2.79, 2.88, 2.88, 2.89, 3.04, 3.26, 3.26, 3.31]}, "guest_off_its_site_Å": 0.27, "largest_move_of_a_host_atom_Å": 0.22, "percent_of_the_trapped_carrier_on_the_guest": 0}, "0": {"nearest_atoms_Å": {"O": [2.64, 2.74, 2.74, 2.82, 2.82, 2.86, 2.92, 2.93, 3.1, 3.25, 3.26, 3.26]}, "guest_off_its_site_Å": 0.26, "largest_move_of_a_host_atom_Å": 0.11, "the_cell's_moment_μB": 0, "highest_filled_orbital": {"eV": -0.24, "percent_on_the_guest": 0}, "lowest_empty_orbital": {"eV": 3.91, "percent_on_the_guest": 0}}}}, "HSE06": {"moments_and_shares": "Hirshfeld's and Voronoi's, in our DFT code", "nearest_atoms_of_the_replaced_atom_Å": {"O": [2.46, 2.5, 2.5, 2.69, 2.81, 2.81, 3.04, 3.04]}, "by_charge": {"+2": {"is_settled": false, "nearest_atoms_Å": {"O": [2.56, 2.65, 2.77, 2.77, 2.8, 2.85, 2.87, 2.95, 3.08, 3.09, 3.15]}, "guest_off_its_site_Å": 0.44, "largest_move_of_a_host_atom_Å": 1.1, "the_cell's_moment_μB": 0, "highest_filled_orbital": {"eV": -0.29, "percent_on_the_guest": 0}, "lowest_empty_orbital": {"eV": 4.17, "percent_on_the_guest": 1}}, "0": {"is_settled": false, "nearest_atoms_Å": {"O": [2.65, 2.75, 2.75, 2.82, 2.82, 2.85, 2.91, 2.91, 3.1, 3.23, 3.24, 3.24]}, "guest_off_its_site_Å": 0.3, "largest_move_of_a_host_atom_Å": 0.11, "the_cell's_moment_μB": 0, "highest_filled_orbital": {"eV": -0.31, "percent_on_the_guest": 0}, "lowest_empty_orbital": {"eV": 4.56, "percent_on_the_guest": 0}}}}, "DD-RSH-CAM": {"moments_and_shares": "Hirshfeld's and Voronoi's, in our DFT code", "nearest_atoms_of_the_replaced_atom_Å": {"O": [2.39, 2.56, 2.56, 2.65, 2.72, 2.72]}, "by_charge": {"+2": {"is_settled": false, "nearest_atoms_Å": {"O": [2.53, 2.65, 2.77, 2.77, 2.79, 2.85, 2.86, 3.01, 3.06, 3.08, 3.15]}, "guest_off_its_site_Å": 0.45, "largest_move_of_a_host_atom_Å": 1.17, "the_cell's_moment_μB": 0, "highest_filled_orbital": {"eV": -0.36, "percent_on_the_guest": 0}, "lowest_empty_orbital": {"eV": 4.77, "percent_on_the_guest": 1}}, "0": {"nearest_atoms_Å": {"O": [2.66, 2.77, 2.77, 2.81, 2.81, 2.84, 2.88, 2.88, 3.13, 3.22, 3.22, 3.22]}, "guest_off_its_site_Å": 0.35, "largest_move_of_a_host_atom_Å": 0.11, "the_cell's_moment_μB": 0, "highest_filled_orbital": {"eV": -0.41, "percent_on_the_guest": 0}, "lowest_empty_orbital": {"eV": 5.03, "percent_on_the_guest": 0}}}}}, "structure": {"host": {"relaxed_in": "r²SCAN", "relaxed_by": "our DFT code", "cell": {"a": 5.916, "b": 11.826, "c": 8.22}, "sites": [["Pb", "4g", 0.2027, 0.1301, 0], ["Pb", "4h", 0.1936, 0.1242, 0.5], ["Zr", "8i", 0.2397, 0.3762, 0.2504], ["O", "4e", 0, 0, 0.2963], ["O", "4f", 0, 0.5, 0.2687], ["O", "4g", 0.1987, 0.9032, 0], ["O", "4h", 0.2235, 0.8446, 0.5], ["O", "8i", 0.0328, 0.2382, 0.2205]], "starting_structure": "a measured one from the Crystallography Open Database"}, "defect_in_r²SCAN": {"supercell_vectors_Å": [[-5.916, 0.0, 8.22], [5.916, 0.0, 8.22], [0.0, 11.826, 0.0]], "the_16_nearest_atoms_from_the_guest_by_charge_Å": {"+1, not settled": [["O", 0.22, 2.64, 0.0], ["O", 1.45, -1.42, -1.91], ["O", -1.56, -1.62, 1.66], ["O", 1.46, -1.43, 1.91], ["O", -1.56, -1.62, -1.66], ["O", -1.22, 1.31, 2.26], ["O", -1.22, 1.3, -2.26], ["O", -2.87, 0.35, 0.0], ["O", 3.02, 0.32, 0.0], ["O", 1.69, 1.59, 2.29], ["O", 1.69, 1.6, -2.28], ["O", -0.12, -3.3, 0.0], ["Zr", -2.98, 0.01, 2.02], ["Zr", -2.98, 0.01, -2.03], ["Zr", -0.02, 2.98, 2.06], ["Zr", -0.02, 2.98, -2.06]], "0": [["O", 0.23, 2.63, 0.0], ["O", -1.46, -1.52, -1.74], ["O", -1.46, -1.52, 1.74], ["O", 1.51, -1.44, 1.89], ["O", 1.51, -1.45, -1.89], ["O", -2.84, 0.33, 0.0], ["O", -1.23, 1.35, -2.29], ["O", -1.23, 1.35, 2.29], ["O", 3.08, 0.34, 0.0], ["O", 1.7, 1.59, 2.27], ["O", 1.7, 1.59, -2.27], ["O", -0.1, -3.26, 0.0], ["Zr", -2.94, -0.01, -2.03], ["Zr", -2.95, -0.01, 2.03], ["Zr", 0.11, -2.95, -2.07], ["Zr", 0.11, -2.95, 2.07]]}}}, "notes": {"on all the methods": ["The perfect crystal gains by a distortion that a defect or a carrier set off in another calculation, so it is probably unstable at 0 K. These numbers count from the undistorted form, and a state whose cell has taken up that distortion comes out too low.", "Charges from +2 to −2 were calculated, in a supercell of 80 atoms whose images lie 10.1 Å apart. There, at one mean-value k-point, away from Γ, VASP relaxed 48 defect structures with PBEsol, and then, with r²SCAN, the best at each charge that the defect held. A relaxation stops, often at its first step in the second functional, once it is predicted to gain under 4 meV more in the first or 8 meV in the second (16 after its first step), and that gain is counted. One that runs out of steps may have up to 50 meV left. The size correction (after Kumagai and Oba) uses a static permittivity of 46 to 157 by axis. Of the structures in PBEsol, 4 began from random distortions on the reported site, at a charge of 0. Where PBEsol left other forms near the best there, the lowest few were relaxed in r²SCAN too. That stage found no clearly lower state that is counted. Each of two sites of Pb had its own search through the charges. The numbers here are for the site Pb2, on which the defect costs least in r²SCAN, to within 0.1 eV, in mid-gap.", "An electron that might trap itself beside it wasn't sought.", "An element's sites are numbered in the order in which the structure lists them.", "Every value leaves out spin–orbit coupling, which in r²SCAN narrows the host's gap by 0.29 eV (9%).", "The host was relaxed with its symmetry kept. On a coarser k-mesh that both codes took, VASP's gap with the supercell's PAW files differs from our DFT code's in HSE06 by +0.016 eV (+0.4%), and in DD-RSH-CAM by +0.048 eV (+1.1%). The conduction-band bottom is set by our DFT code's gap, so depths below it from VASP's cells would change by as much against VASP's own.", "DD-RSH-CAM's share of exact exchange comes from the electronic permittivity in r²SCAN, and wasn't made self-consistent. Fitted to the screening in the random-phase approximation on r²SCAN's bands, its inverse range is 1.36 Å⁻¹.", "The search can still miss a lower structure. In 91 settled defects of a random sample, twelve further random starting structures at each charge that they held lowered the least energy at some Fermi level by over 0.1 eV in 11, in r²SCAN's first supercell. The median of those falls was 0.4 eV (17% of the gap), and the largest 1.9 eV. Counting unstable charges too, 27 of 424 states fell by over 0.1 eV. This record's values include no such further random structures.", "To scale any error here, 0.1 eV is 2.6% of this crystal's gap in HSE06. The tests and other runs of ours that the methods' notes cite mostly used earlier builds of the programs."], "on r²SCAN": ["Aligned by the mean electrostatic potential, HSE06's valence-band top lies 0.45 eV below r²SCAN's, and its conduction-band bottom 0.14 eV above r²SCAN's, whose gap is 3.27 eV with the supercell's settings. Unless it is said below, a deep level stays put while those edges move, so its depth changes by that edge's shift.", "With r²SCAN, VASP also relaxed the states that are stable or nearly so in a larger supercell, of 160 atoms whose images lie 14.4 Å apart, and corrected them likewise. That changed their energies by +0.08 eV at +1 with the hole trapped and +0.04 eV at 0. The results include those changes, while the structures and the relaxation that follows a capture are the first cell's. Any other charge takes the change of the nearest one that was repeated without a trapped carrier. Counting from the valence-band top, the first cell alone gave (+1/0) at 0.35 eV. Not all of that is settled.", "At a charge of 0, it has 9 O at 2.64 to 3.10 Å, where Pb had 8 O at 2.49 to 3.01 Å, and lies 0.3 Å off the site. At a charge of +1 the defect has the localised hole. 27% of its orbital is on one Pb, with 51% in all on three O nearby. The Pb's 4 bonds to O, of 2.48 to 2.69 Å, shorten by between 0.16 and 0.27 Å. The Pb moves 0.20 Å relative to those neighbours.", "At a charge of +2 it or the atoms near it can rearrange, but the best such structure that was found misses being stable by 0.53 eV where it comes nearest: it has 10 O at 2.55 to 3.09 Å, where Pb had 8 O at 2.49 to 3.01 Å, and lies 0.4 Å off the site, and one O atom has moved 1.1 Å off its site, and two O have formed a bond of 1.51 Å.", "These energies put the crystal 34 meV per atom above its competing phases of other formulas, so it is taken as level with them, which narrows the chemical potentials' range or fixes them.", "The following capture's numbers are only for information, and aren't settled, since the energy of one of its two charges isn't. At a charge of +1 the defect can capture an electron from the conduction-band bottom, which frees 3.55 eV. The atoms then move, by 3.6 amu^½ Å in mass-weighted distance, and give 0.87 eV to phonons, so the emission peaks at 2.68 eV. Of that relaxation, 0.27 eV is the correction for the cell's size, mostly for the ions' polarisation beyond it. The motion and its forces are only those within the cell. By the forces that set off that motion, the phonons' mean energy is 50 meV, and so the Huang–Rhys factor is 17. That makes the band 0.49 eV wide at half its height in the cold, and 0.57 eV at 300 K. The two states' parabolas cross 2.1 eV up, which is the classical barrier to capture without light. Any error in HSE06's gap passes into these energies.", "The levels on the other site are only for information, and are from r²SCAN's energies in the first supercell, counted from HSE06's valence-band top. On Pb1 it costs 0.08 eV more in mid-gap, and has (+1/0) at 0.28 eV.", "A hole traps itself beside it by 0.30 eV, and in the perfect crystal by perhaps 0.29 eV, so the defect hardly binds it, and the energy and levels at a charge of +1 aren't counted.", "These numbers aren't settled, and are only for information. With the Fermi level at the valence-band top, the formation energy came out at 0.17 eV at a charge of +2 and −0.36 eV at +1. A localised carrier's energy is from an orbital of the distorted cell without it, and moves with its band edge from r²SCAN to HSE06. Counted from the valence-band top, the runs put the level (+1/0) at 0.30 eV.", "O₂ is taken as no richer than at 1000 K and 1 bar, and all else is at 0 K. When neutral it costs about nothing, so it mixes freely with the host.", "In GaN, two holes that spread as far over their neighbours as this one still came out about 0.2 eV too deep, or 6% of its gap, in the larger supercell. In such a compound of Pb, HSE06's gap may be too wide as well as too narrow, and the levels' depths err with it. The edges' error also passes into the formation energies of charged states, and of those with a shallow or localised carrier.", "The chemical potentials rest on energies at 0 K in r²SCAN, by our DFT code, of the elements, the host and any competing phases, each relaxed within its symmetry and searched for lower magnetic states in small cells. Those phases were picked from lists of known and predicted crystals by earlier calculations and learned potentials' estimates, so one may have been missed. Unmeasured cells that seem to be only the host with a little of the guest weren't counted.", "The formation energy depends only on the difference between the two chemical potentials, and other pairs may give the same.", "Only the nearest neighbours are listed, so longer bonds may be left out."], "on HSE06": ["Our DFT code then relaxed the perfect cell and three of the defect's structures in HSE06, on the same lattice. The perfect cell's atoms moved by up to 0.05 Å, which gained 0.08 eV, and the defect's structures were given the same moves beforehand. The valence-band top and the gap of 3.92 eV are HSE06's by our DFT code for the crystal's own cell, whose atoms were relaxed likewise, but on a k-mesh and with its symmetry kept. That widened the gap by 0.07 eV.", "At each structure's end our DFT code searched for a lower electronic state, with the net spin free. The atoms were held in that search, so it can miss a state that is lower only once they have moved. For the states that count it found none more than 0.03 eV lower.", "With r²SCAN, VASP also relaxed the states that are stable or nearly so in a larger supercell, of 160 atoms whose images lie 14.4 Å apart, and corrected them likewise. That changed their energies by +0.08 eV at +1 and +0.04 eV at 0. HSE06 wasn't run in that cell, and its energies at those charges are given the same changes. Any other charge takes the change of the nearest one that was repeated without a trapped carrier. Where its own hole is spread and not trapped, that state takes the change of the one without it.", "Its levels in HSE06 aren't settled, since the study in r²SCAN, with self-interaction taken out, traps a hole on it, and the hybrid binds it less than that study does, and by under 0.6 eV if at all, starting from a structure from that study.", "Counting from the valence-band top, the study from r²SCAN's energies, in HSE06's gap of 3.85 eV on r²SCAN's structure, has (+1/0) at 0.30 eV. That study's energy at a charge of +1 isn't plain r²SCAN's, whose self-interaction tends to spread a carrier. The trapped hole's energy is taken from its orbital, as calculated in the same structure without that carrier. Not all of that study's levels are settled.", "These further numbers aren't settled. By HSE06's own states, at +2, +1 and 0, (+1/0) lies 0.07 eV above the valence-band top."], "on DD-RSH-CAM": ["Our DFT code then relaxed the perfect cell and three of the defect's structures in DD-RSH-CAM, on the same lattice. The perfect cell's atoms moved by up to 0.17 Å, which gained 0.35 eV, and the defect's structures were given the same moves beforehand. The valence-band top and the gap of 4.42 eV are DD-RSH-CAM's by our DFT code for the crystal's own cell, whose atoms were relaxed likewise, but on a k-mesh and with its symmetry kept. That widened the gap by 0.08 eV. DD-RSH-CAM's share of exact exchange falls from 100% at short range to 18% at long range, which is the inverse of the crystal's electronic permittivity, and is half way between at 0.4 Å. Where a band edge is made of d levels whose shell isn't full, DD-RSH-CAM's gap can be far too wide: by 1 to 3 eV in the monoxides from MnO to NiO (Liu et al., 2020, J. Phys.: Condens. Matter 32, 015502). In our tests it is 0.7 eV too wide in TiO₂, whose shell is empty, and in LiCoO₂, whose cobalt has no moment, it is 6.5 eV where HSE06 gives 4.2.", "The study in r²SCAN has these doubts. A hole traps itself beside it by 0.30 eV, and in the perfect crystal by perhaps 0.29 eV, so the defect hardly binds it, and the energy and levels at a charge of +1 aren't counted. The hybrid started only from its structures, so a level beside a charge of +1 isn't settled here either.", "At a charge of +2, some of the holes are in a bond between the host's own O atoms. In DD-RSH-CAM the lowest such bond that we found in the perfect crystal, calculated likewise, has its own level (+2/0) 0.55 eV above the valence-band top. The defect's state in DD-RSH-CAM lies 0.35 eV higher than it would with such holes in such bonds far away (by that bond's energy in the first supercell), so they are taken as the host's, and that method counts no charge from +2 up. Whether a charge more positive than 0 is stable isn't known.", "At each structure's end our DFT code searched for a lower electronic state, with the net spin free. The atoms were held in that search, so it can miss a state that is lower only once they have moved. For the states that count it found none more than 0.03 eV lower.", "With r²SCAN, VASP also relaxed the states that are stable or nearly so in a larger supercell, of 160 atoms whose images lie 14.4 Å apart, and corrected them likewise. That changed their energies by +0.08 eV at +1 and +0.04 eV at 0. DD-RSH-CAM wasn't run in that cell, and its energies at those charges are given the same changes. Any other charge takes the change of the nearest one that was repeated without a trapped carrier. Where its own hole is spread and not trapped, that state takes the change of the one without it.", "As the Fermi level rises through the gap, the defect's charge seems to go from +2 to 0. (+2/0) isn't settled, and came out 0.41 eV above the valence-band top and 4.01 eV below the conduction-band bottom. It takes more than one electron at once, but there the charge +1 lies 0.07 eV higher, so near that a negative U isn't shown. No negative state was found to be stable in the gap.", "Counting from the valence-band top, the study from r²SCAN's energies, in HSE06's gap of 3.9 eV, has (+1/0) at 0.30 eV. That puts (+1/0) 3.55 eV below HSE06's conduction-band bottom. That study's energy at a charge of +1 isn't plain r²SCAN's, whose self-interaction tends to spread a carrier. The trapped hole's energy is taken from its orbital, as calculated in the same structure without that carrier. Not all of that study's levels are settled.", "At a charge of 0, it has 12 O at 2.66 to 3.22 Å, where Pb had 7 O at 2.38 to 3.34 Å, and lies 0.3 Å off the site. At a charge of +2, it has 10 O at 2.53 to 3.08 Å, where Pb had 6 O at 2.38 to 2.72 Å, and lies 0.5 Å off the site, and one O atom has moved 1.2 Å off its site, and two O have formed a bond of 1.45 Å.", "The defect's own relaxation in DD-RSH-CAM gained 0.22 eV at +2, 0.09 eV at +1 and 0.05 eV at 0. With self-interaction taken out, the study in r²SCAN traps a hole 0.30 eV from the valence-band top, at a charge of +1. Methods can differ by half an eV or more on such a carrier, even on one structure.", "The following capture's numbers are only for information, and aren't settled, since one of its two states isn't counted as stable. At a charge of +2 the defect can capture an electron from the conduction-band bottom, which frees 3.94 eV. Its luminescence isn't settled, since a carrier has a wide orbital, which in so small a cell gains too much by exchange with itself, so these numbers are only for information. The atoms then move, by 10.8 amu^½ Å in mass-weighted distance, and give 4.19 eV to phonons, which is more than that, so it gives off no light. Of that relaxation, 0.29 eV is the correction for the cell's size, mostly for the ions' polarisation beyond it. The motion and its forces are only those within the cell. Any error in DD-RSH-CAM's gap passes into these energies. So this capture's relaxation may include a step from one well to another, which one pair of parabolas doesn't describe, and no phonon energy, Huang–Rhys factor, barrier or width is given. This capture is at the level (+2/+1), 0.49 eV above the valence-band top and 3.94 eV below the conduction-band bottom. That isn't among the levels above, since the state at a charge of +1 misses being stable by 0.07 eV where it comes nearest. In that state, with one unpaired electron and 88% of the atoms' spin on three O and one Pb, it has 11 O at 2.67 to 3.24 Å, where Pb had 6 O at 2.38 to 2.72 Å, and lies 0.3 Å off the site.", "The levels on the other site are only for information, and are from r²SCAN's energies in the first supercell, counted from HSE06's valence-band top. On Pb1 it costs 0.08 eV more in mid-gap, and has (+1/0) at 0.28 eV.", "This Ba has no valence electron left to give once the defect's charge is 0, so at +2 the further holes are on the host's atoms.", "Only the nearest neighbours are listed, so longer bonds may be left out."]}, "run_times": ["HSE06 single point, with a search for lower states, in our DFT code (80 atoms): 17 s on one H100.", "HSE06 relaxation, with a search for lower states, in our DFT code (80 atoms): 17 s on one H200.", "HSE06 band edges of the host in our DFT code (40 atoms): 43 s on 16 vCPUs (AMD EPYC).", "HSE06 relaxation of the host's own cell in our DFT code (40 atoms): 519 s on 8 vCPUs (Intel Xeon).", "HSE06 band edges of the host in our DFT code (40 atoms): 272 s on 8 vCPUs (Intel Xeon).", "HSE06 relaxation, with a search for lower states, in our DFT code, 3 runs (80 atoms): 657 to 1,318 s each on 8 vCPUs (AMD EPYC, Intel Xeon).", "DD-RSH-CAM single point, with a search for lower states, in our DFT code, 2 runs (80 atoms): 790 to 907 s each on 8 vCPUs (AMD EPYC).", "DD-RSH-CAM relaxation, with a search for lower states, in our DFT code, 4 runs (80 atoms): 965 to 3,703 s each on 8 vCPUs (AMD EPYC, Intel Xeon).", "DD-RSH-CAM band edges of the host in our DFT code (40 atoms): 105 s on 16 vCPUs (AMD EPYC).", "DD-RSH-CAM relaxation of the host's own cell in our DFT code (40 atoms): 431 s on 8 vCPUs (AMD EPYC).", "DD-RSH-CAM band edges of the host in our DFT code (40 atoms): 444 s on 8 vCPUs (Intel Xeon).", "r²SCAN single point, with a search for lower states, in our DFT code, 3 runs (80 atoms): 64 to 83 s each on 8 vCPUs (AMD EPYC).", "r²SCAN single point of a reference in our DFT code, 2 runs (1 atoms): 2 to 4 s each on 8 vCPUs (AMD EPYC)."]}